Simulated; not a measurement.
{"formula": "GdH3", "space_group": "P6_3/mmc", "property": "magnetic ordering temperature, exchange couplings and magnons", "method": {"name": "r²SCAN fit to collinear orders' energies, with a classical Monte Carlo", "program": "The DFT code and UppASD 6.0.2", "known_error": "Our tests had too few crystals with such spins to give its error."}, "notes": ["These values belong to the calculated collinear order, which may well not be the real one, and another order would have others.", "The couplings are from the energies of collinear orders, with the relaxed crystal held. 17 runs were made, in cells of up to 32 atoms. The k-meshes have 112 to 600 points.", "The Curie–Weiss temperature is much rougher than an ordering temperature, and can have the wrong sign where couplings compete.", "With the same couplings, quantum spins S would have mean-field and Curie–Weiss temperatures (S + 1)/S times as large as these classical ones.", "The model leaves out the spins' dipolar energy, which matters where they order at a few kelvin.", "The remaining notes are on the crystal's structure and ground state.", "A real form can lie above another if it is made at high pressure or temperature. DFT can also misrank two forms, as r²SCAN puts rutile above anatase, and hcp Co above bcc.", "r²SCAN can choose the wrong magnetic order, or give one to a crystal that really has none."], "caution": "Some of these results are doubtful; see the notes after them.", "values": {"neel_temperature_K": null}, "structure": {"cell": {"a": 3.72, "c": 6.701}, "sites": [["Gd", "2c", "1/3", "2/3", 0.25], ["H", "2b", 0, 0, 0.25], ["H", "4f", "1/3", "2/3", 0.5931]], "relaxed_in": "r²SCAN", "starting_structure": "a calculated one from the Materials Project"}, "ground_state": {"method": "r²SCAN", "program": "dft", "energy_above_hull_meV_per_atom": 6, "magnetic_order": "antiferromagnetic", "kind_of_order_is_decided_in_this_method": false}, "notes_on_the_results": {"notes": ["The fit is too poor for any of the figures below to be given as a value. Such a misfit comes from couplings of more than two spins, from orbitals that are filled differently in different orders, or from longer couplings than could be fitted.", "They are fitted to E = −Σ J e·e over pairs of unit vectors, so a positive J favours parallel spins. There are 7 couplings, out to 7.4 Å, which take in those of longer bonds. Of the couplings, 3 are too small to tell from none, and taken as none. The fit misses the energies by 0.20 meV per spin, where those energies span 2.0 meV per spin. The spins are Gd 7.0 μB, by the orders' net moments. In this method it is a metal, whose couplings can reach much further than these cells show, so the fit is rougher than an insulator's.", "The chief couplings in meV, each with the first atom's number of such neighbours and how their spins lie: Gd–Gd −0.39 (6 at 3.72 Å, 67% opposed), −0.14 (6 at 3.98 Å, 67% opposed), +0.24 (6 at 6.44 Å, 33% opposed), +0.12 (12 at 6.60 Å, 33% opposed).", "All of one atom's couplings add up to: Gd +1.99 meV. In such a sum each counts as positive where it favours this order. In the model, parallel spins lie 1.2 meV per spin above this order, with the structure held.", "Cooled in UppASD, the model ends in a spiral or canted state, 0.32 meV per spin below this order. That gain is 24.4% of the cooled state's energy. In that state the Gd–Gd pairs at 3.72 Å that are parallel in this order have a mean cosine of −0.38, and the Gd–Gd pairs at 6.44 Å that are opposed in this order have a mean cosine of +0.92. The gain is under twice what the fit misses its own energies by, so it doesn't show which state is really lower.", "In a classical Monte Carlo (UppASD) the cooled state orders at 5.4 K, against 10 K in mean field. That state isn't the collinear order that was calculated. In one direction its order has next to no stiffness, since its layers or chains are hardly coupled or since couplings cancel, and a lone layer or chain of such spins never quite orders. So the Monte Carlo's figure is only an estimate: the temperature at which the order spreads across the finite sample that was simulated, or across one of its layers. Whether and where the real crystal orders would depend on its anisotropy and on quantum fluctuations, which are left out. The Curie–Weiss temperature is −1.3 K.", "The remaining notes are on the crystal's structure and ground state.", "The crystal lies 6 meV per atom above another structure of this formula, a measured one (COD 1520968) in space group P-3c1.", "The magnetic order is undecided, since the lowest states are too close to rank with confidence.", "In r²SCAN, a gap as narrow as this crystal's is often half the real one, or less."]}, "run_times": {"this_property": ["r²SCAN single point, 14 runs (spin-polarised): from 7 s (16 atoms, 224 k-points) to 17 s (32 atoms, 112 k-points) on 16 vCPUs (AMD EPYC), summing to 2.7 min.", "r²SCAN single point, 3 runs (spin-polarised): from 11 s (8 atoms, 600 k-points) to 14 s (16 atoms, 300 k-points) on 4 vCPUs (AMD EPYC), summing to 38 s.", "UppASD, classical Heisenberg Monte Carlo temperature scan with the model's ground state (8 spins and 120 couplings per cell, supercells of some thousands of spins): 49 s on 16 vCPUs (AMD EPYC).", "Together these used 58 vCPU-minutes."]}}